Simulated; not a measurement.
{"formula": "Sr4V3O10", "space_group": "Immm", "property": "vacancy", "of": {"defect": "O vacancy", "charge": 0}, "method": {"name": "r²SCAN+U (U = 1 eV on V) supercell, relaxed in a fixed cell", "program": "dft"}, "notes": ["An element's sites are numbered in the order in which the structure lists them.", "The remaining notes are on the crystal's structure and ground state.", "r²SCAN+U can choose the wrong magnetic order, or give one to a crystal that really has none.", "A U can give moments to a compound with one d electron that really has none, as it does the metal SrVO₃, and VO₂, whose ions really pair.", "With a U, an order of the d orbitals can distort a crystal far more than it really does."], "caution": "The crystal's structure or ground state is in some doubt; see the notes after the results.", "values": {"formation_energy_with_its_atom_put_in_its_element_eV": null, "element_as": null, "change_of_net_moment_muB": null}, "structure": {"cell": {"a": 3.845, "b": 3.898, "c": 27.655}, "sites": [["Sr", "4i", 0, 0, 0.2988], ["Sr", "4i", 0, 0, 0.4306], ["V", "2a", 0, 0, 0], ["V", "4i", 0, 0, 0.1389], ["O", "2b", 0, 0.5, 0.5], ["O", "2d", 0.5, 0, 0.5], ["O", "4i", 0, 0, 0.0718], ["O", "4i", 0, 0, 0.2078], ["O", "4j", 0.5, 0, 0.1389], ["O", "4j", 0.5, 0, 0.3609]], "relaxed_in": "r²SCAN+U (U = 1 eV on V)", "starting_structure": "a calculated one from the Materials Project"}, "ground_state": {"method": "r²SCAN+U", "program": "dft", "energy_above_hull_meV_per_atom": 10, "magnetic_order": "antiferromagnetic"}, "notes_on_the_results": {"notes": ["Its energy isn't settled. The relaxation of its likeliest form didn't finish, and that may lie lower than the rest. The crystal itself has a lower form, into which the defect lets it relax. With the atom put back, the supercell of 102 atoms relaxes to 5 meV per atom under the crystal, or 0.46 eV in all. There O has moved furthest, by 0.14 Å, and to within 0.1 Å the space group is P-1. In a metal, so small a gain may come from the sampling of k-points. In a supercell of 102 atoms that repeats every 8.7 Å, the calculation gave 3.44 eV for the vacancy on O2, against O₂'s fitted energy. The vacancy is set against the supercell relaxed without it, which lies 0.46 eV under the undistorted crystal. A lone vacancy's energy in this crystal may be very different, so nothing here counts as a value. A learned potential (PET-OMat) gave DFT its first guess.", "The remaining notes are on the crystal's structure and ground state.", "The crystal's structure is within 0.1 Å of space group I4/mmm.", "The crystal's relaxation began in space group I4/mmm with 17 atoms in the primitive cell, and didn't keep that symmetry.", "The crystal comes out as a metal with its U, which suits insulators: a U favours moments, and an order of charges or orbitals that would open a gap can be missed."]}, "run_times": {"this_property": ["The learned potential PET-OMat, relaxations of a supercell with a vacancy (101 atoms, 6 defect positions): 99 s on 16 vCPUs (AMD EPYC).", "r²SCAN+U relaxation in a fixed cell, with its SCF unconverged, 7 runs (12 k-points, spin-polarised): from 12 min (101 atoms) to 73 min (101 atoms, 4 steps) on 16 vCPUs, summing to 4.8 h.", "r²SCAN+U relaxation in a fixed cell, unfinished, 3 runs (101 atoms, 12 k-points, spin-polarised): 5.0 h each on 32 vCPUs (AMD EPYC), summing to 15 h.", "r²SCAN+U relaxation in a fixed cell, 4 runs (101 atoms, 12 k-points, spin-polarised): from 48 min (8 steps) to 3.1 h (28 steps) on 16 vCPUs (AMD EPYC), summing to 8.4 h.", "r²SCAN+U relaxation in a fixed cell, 4 runs (12 k-points, spin-polarised): from 3.0 h (102 atoms, 10 steps) to 5.0 h (101 atoms, 18 steps) on 32 vCPUs (AMD EPYC), summing to 16 h.", "r²SCAN+U single point, 5 runs (spin-polarised): from 2.0 min (34 atoms, 420 k-points) to 2.0 h (101 atoms, 140 k-points) on 32 vCPUs, summing to 4.3 h.", "r²SCAN+U single point, 3 runs (spin-polarised): from 26 s (34 atoms, 36 k-points) to 10 min (101 atoms, 12 k-points) on 16 vCPUs (AMD EPYC), summing to 21 min.", "r²SCAN+U single point, with its SCF unconverged (101 atoms, 12 k-points, spin-polarised): 20 min on 16 vCPUs (AMD EPYC).", "Together these used 1366 vCPU-hours.", "Its runs, timed or not, include those on the perfect crystal, but not any shared ones behind its element's energy."]}}